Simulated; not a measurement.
{"material": "amorphous Al₇₂Si₂₈ oxynitride with 40% N", "nominal_atomic_percent": {"Al": 30.42, "N": 23.1, "O": 34.65, "Si": 11.83}, "how_its_cells_were_made": "The learned potential PET-MAD-S 1.6 cooled 6 melts of about 101 atoms (starting temperature 3500 to 4300 K) at 76 to 94 K/ps, with its pressure corrected to DFT's, to 45% of their starting temperature, and then to 300 K in a few ps. VASP, in r²SCAN+rVV10 without spin, then relaxed each glass's atoms and volume at 0 K. Springs kept the hot anions from pairing. So fast a quench leaves more disorder than a real glass has, and the composition may really crystallise or unmix.", "cells": 6, "density": {"method": "The volume that VASP's r²SCAN+rVV10 gave after the learned potential's quench.", "known_error": "It was 4% from the measured density (root mean square) in 45 oxide glasses and dense films.", "g_per_cm3": 3.06}, "thermal_conductivity": {"method": "Calculated by the harmonic theory of Allen and Feldman, in r²SCAN+rVV10 without spin, by our plane-wave PAW DFT code. That relaxed each cell's atoms again at its volume, to 0.003 eV/Å, and found its force constants by perturbation theory, at 500 eV and Γ. They were interpolated to 4×4×4 wavevectors, with the long-ranged forces of the Born charges. A mode's diffusivity sums its couplings to the others by the heat flux, and we gave that sum's delta function a Gaussian's standard deviation of 1.5 to 1.7 meV, which is four spacings of the lower half of the modes. The modes have Bose–Einstein statistics, and the structure is frozen at every temperature. Anharmonicity, the long free paths of sound waves, any electrons' heat and a film's interfaces are left out.", "known_error": "It usually reads low, and it failed its check on films. For about 55 bulk oxide glasses at room temperature, it gave a median 0.8 of the measured value, and 0.65 to 1.1 for eight in ten. About a quarter of those were measured as diffusivities, which we multiplied by our own heat capacities. For 19 oxide and nitride films the median was 0.8 too, but that range was 0.5 to 1.6, and it predicted the changes between one laboratory's films no better than assuming none. In–Zn and In–Ga–Zn oxides read 0.45 to 0.75, and no oxide of Hf or Zr could be checked. Other temperatures are nearly unchecked, and the cold values can be much lower still, as Si₃N₄'s was at 100 K.", "numerical_tests": "In tests on three to fourteen oxide cells each, other k-points, a higher cutoff or HSE06 moved the value at 300 K by under 2%. Twice the atoms moved Al₂O₃'s by 2%, and SiO₂'s by −1 ± 8%. VASP's force constants, with our own sum, agreed within 3% in two cells.", "cautions": ["Some of these results are doubtful; see the notes after them."], "at_300_k_w_per_m_k": 1.42, "its_standard_error_over_the_cells": 0.03, "by_cell_at_300_k_w_per_m_k": {"1": 1.49, "2": 1.43, "3": 1.38, "4": 1.31, "5": 1.46, "6": 1.43}, "thermal_diffusivity_at_300_k_mm2_per_s": 0.613, "by_temperature_w_per_m_k": {"100 K": 0.535, "150 K": 0.856, "200 K": 1.1, "250 K": 1.28, "300 K": 1.42, "400 K": 1.59, "500 K": 1.69, "600 K": 1.76}, "notes_on_the_results": {"cautions": ["In every cell, halving or doubling the Gaussian changes the value at 100 K by 11 to 15%."]}}, "minimum_thermal_conductivity": {"method": "Cahill and Pohl's formula, for comparison, with the speeds of sound from Voigt's averages of VASP's r²SCAN+rVV10 elastic constants. For those a learned potential proposed how the ions follow a strain.", "known_error": "For about 75 oxides and nitrides, the value at 300 K was a median 1.0 times the measured one, and 0.7 to 1.6 for eight in ten. Such cells' Young's moduli average about a fifth under the measured ones, so the speeds are probably a tenth low.", "longitudinal_and_transverse_speeds_km_per_s": [8.82, 4.93], "at_300_k_w_per_m_k": 1.5, "at_high_temperature_w_per_m_k": 2.1}, "thermodynamics": {"method": "Our harmonic sums over the same r²SCAN+rVV10 modes of our DFT code, at constant volume.", "known_error": "They weren't checked against measurements. They leave out anharmonicity, expansion, the glass transition and the configurational entropy.", "heat_capacity_j_per_g_k": {"100 K": 0.203, "150 K": 0.37, "200 K": 0.522, "250 K": 0.65, "300 K": 0.754, "400 K": 0.902, "500 K": 0.996, "600 K": 1.06}, "vibrational_entropy_at_300_k_j_per_k_and_mole_of_atoms": 12.1, "zero_point_energy_mev_per_atom": 97.4}, "vibrations": {"method": "Our sums over the same harmonic r²SCAN+rVV10 modes and Allen–Feldman diffusivities of our DFT code, with the cells pooled. A participation ratio is 1 where all atoms share a mode's energy equally.", "known_error": "They weren't checked against measurements. In four cells of various glasses, VASP's wavenumbers agreed within about 5 cm⁻¹ (root mean square). So small a cell describes the lowest band poorly, and overstates a localised mode's participation ratio.", "columns": ["per cent of the modes", "their mean diffusivity in mm²/s", "per cent of the conductivity at 300 K", "their mean participation ratio at Γ", "per cent of the infrared intensity at Γ, by the Born charges of every cell"], "by_wavenumber_per_cm": {"0 to 100": [1.5, 1.901, 7.7, 0.31, 0.1], "100 to 200": [9.5, 0.859, 20.7, 0.47, 1.4], "200 to 300": [13.7, 0.729, 23.6, 0.48, 3.3], "300 to 400": [14.3, 0.656, 19.8, 0.48, 6.2], "400 to 500": [11.7, 0.544, 11.7, 0.47, 8.3], "500 to 600": [11.3, 0.432, 7.5, 0.43, 12.4], "600 to 700": [10.8, 0.314, 4.3, 0.36, 17.3], "700 to 800": [9.1, 0.245, 2.2, 0.27, 20.1], "800 to 900": [7.5, 0.236, 1.4, 0.21, 12.6], "900 to 1000": [5.6, 0.227, 0.8, 0.15, 8.3], "1000 to 1100": [3.5, 0.189, 0.3, 0.08, 7.0], "1100 to 1200": [1.5, 0.146, 0.1, 0.05, 2.9], "1200 to 1300": [0.1, 0.028, 0.0, 0.01, 0.2]}}, "dielectric_response": {"method": "Perturbation theory in r²SCAN+rVV10 by our DFT code, on a shifted 2×2×2 mesh, with the ions' part from the harmonic modes at Γ. One soft mode can dominate that part in a cell, so these are medians over every cell.", "known_error": "These weren't themselves checked against measurements. In 356 oxide cells both constants were a median 2% above those of a method in VASP, whose static constant erred by about 25% against measured oxides. That one was 1.6 to 1.8 times too high for five of nine films with much La or Zr, and only 0.4 to 0.6 of the four highest measured constants, those of Nb₂O₅, SrTa₂O₆, LaLuO₃ and a bismuth borate.", "electronic_dielectric_constant": 3.34, "static_dielectric_constant": 8.42, "mean_born_charges_e": {"Al": 2.75, "N": -2.27, "O": -1.96, "Si": 3.11}}, "run_times": ["r²SCAN+rVV10 relaxation, perturbation theory with a field and Allen–Feldman sums in our DFT code, 6 runs (97 to 104 atoms): 347 to 409 s each on 16 vCPUs (AMD EPYC)."]}